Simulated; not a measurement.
{"material": "amorphous GaLaO₃ on monolayer WSe₂", "family": "amorphous insulators on monolayer channels", "design": {"channel": "WSe2", "host": "Ga", "guest": "La", "share": 0.5, "nitrogen": 0}, "what": "one cell of amorphous GaLaO₃", "formula": "Ga21La21O63", "method": "Quenched from the melt with the learned potential PET-MAD, which also gave the vibrations, and relaxed with its cell in r²SCAN (our DFT code). The gap with vibrations is from one snapshot, so its difference from the gap at rest is noisy. A gap is at Γ. It passes over one filled level for every 20 anions, and up to as many empty ones that are spread over fewer than ten atoms. The optical permittivity is from r²SCAN in VASP.", "check_against_measurements": {"summary": "This method failed its check, against 20 barriers for holes by photoemission on MoS₂ and WS₂ of one or more layers. A change of insulator was 1.31 eV off (root mean square), where 0.5 was allowed and predicting no change gives 1.28. The values were 1.0 eV off, and the worst, one each of TiO₂ and ZnO, 2.5 eV. Three changes of channel on silica were 0.95 eV off, against 0.57. Six conduction edges by internal photoemission were from 0.4 eV too low to 1.4 eV too high. These figures are from before hydrogen was tethered to the anions in the melt. The channel's gap, which the barrier for electrons subtracts, is unchecked, as are the density, the permittivity and the bonds.", "properties": {}}, "caveats": ["By our own rule, a cell is partly crystallised if its cations' strongest Bragg peak is over half a perfect crystal's. Glassy ones have 0.15 to 0.4 of it, and some lie between.", "The hybrid's gaps of these glasses can miss those of real films by about 2 eV either way. Silica's is 9.9 eV against a measured 8.9 (Afanas'ev and Stesmans, 2000)."], "quench_ps": 14.4, "partly_crystallised": false, "density_g_cm3": 5.667, "optical_permittivity_zz": 3.76, "gap_ev": {"r2scan": 3.551, "hse06": 4.57, "dielectric_dependent_pbe0": 5.453, "dielectric_dependent_pbe0_with_vibrations": 5.133}, "cations": {"Ga": {"anions_around": 4.286, "median_bond_angstrom": 1.867}, "La": {"anions_around": 6.714, "median_bond_angstrom": 2.498}}, "largest_force_left_ev_angstrom": 0.049, "structure_from_learned_potential": {"lattice_angstrom": [[11.713, 0.0, 0.0], [0.0, 11.713, 0.0], [0.0, 0.0, 11.713]], "sites_fractional": [["O", 0.5777, 0.3329, 0.2779], ["O", 0.7949, 0.2425, 0.1543], ["O", 0.3168, 0.0606, 0.6359], ["O", 0.5483, 0.1777, 0.7392], ["O", 0.8972, 0.9544, 0.2714], ["O", 0.2246, 0.2269, 0.4995], ["La", 0.1055, 0.1237, 0.6278], ["La", 0.852, 0.0923, 0.8688], ["La", 0.0453, 0.6307, 0.2907], ["O", 0.8666, 0.0016, 0.0365], ["Ga", 0.441, 0.8163, 0.475], ["O", 0.4546, 0.7648, 0.0665], ["O", 0.2424, 0.8473, 0.9358], ["La", 0.146, 0.4548, 0.6986], ["La", 0.6589, 0.7883, 0.8276], ["O", 0.4578, 0.4427, 0.4576], ["Ga", 0.6544, 0.279, 0.8172], ["La", 0.2823, 0.1477, 0.1439], ["O", 0.6376, 0.9613, 0.7261], ["O", 0.148, 0.9645, 0.1842], ["Ga", 0.1078, 0.2237, 0.9395], ["Ga", 0.7793, 0.6459, 0.2027], ["Ga", 0.1773, 0.9314, 0.3374], ["O", 0.6515, 0.7467, 0.2495], ["O", 0.4498, 0.7523, 0.828], ["O", 0.9382, 0.56, 0.9124], ["Ga", 0.1381, 0.9158, 0.0324], ["O", 0.9936, 0.2351, 0.3089], ["O", 0.3152, 0.0231, 0.3574], ["O", 0.558, 0.3998, 0.7731], ["Ga", 0.9459, 0.9049, 0.6864], ["O", 0.4735, 0.5304, 0.9849], ["O", 0.5201, 0.6819, 0.4871], ["O", 0.406, 0.9972, 0.1372], ["La", 0.1272, 0.3529, 0.3904], ["O", 0.9292, 0.8443, 0.5384], ["Ga", 0.158, 0.7069, 0.9073], ["O", 0.0512, 0.7753, 0.01], ["O", 0.1784, 0.3031, 0.0556], ["Ga", 0.5685, 0.0457, 0.8394], ["O", 0.9554, 0.2389, 0.9695], ["O", 0.1214, 0.6605, 0.7636], ["O", 0.6078, 0.9302, 0.9735], ["La", 0.7142, 0.7935, 0.4647], ["Ga", 0.5962, 0.4895, 0.9014], ["Ga", 0.4028, 0.666, 0.9484], ["Ga", 0.9227, 0.9635, 0.4262], ["O", 0.5975, 0.0454, 0.2401], ["O", 0.1094, 0.9098, 0.6967], ["O", 0.7197, 0.5017, 0.1812], ["La", 0.3765, 0.264, 0.8132], ["O", 0.8459, 0.676, 0.3497], ["Ga", 0.4492, 0.3112, 0.3728], ["La", 0.1163, 0.7475, 0.5665], ["O", 0.765, 0.2436, 0.518], ["O", 0.1607, 0.7777, 0.3652], ["O", 0.4733, 0.1811, 0.4553], ["O", 0.0773, 0.0061, 0.4383], ["O", 0.4168, 0.8137, 0.3085], ["O", 0.4716, 0.5678, 0.2413], ["O", 0.8667, 0.822, 0.7927], ["O", 0.3172, 0.424, 0.7443], ["La", 0.3184, 0.4448, 0.1061], ["Ga", 0.5014, 0.7206, 0.2112], ["O", 0.9462, 0.4595, 0.3694], ["O", 0.5317, 0.9398, 0.4542], ["O", 0.6958, 0.5053, 0.4185], ["O", 0.4174, 0.0147, 0.8855], ["La", 0.8088, 0.3126, 0.3392], ["O", 0.7882, 0.7375, 0.0636], ["Ga", 0.6033, 0.49, 0.2893], ["La", 0.5988, 0.2121, 0.1083], ["O", 0.7095, 0.6957, 0.6308], ["La", 0.5955, 0.5233, 0.6], ["O", 0.8025, 0.2741, 0.7669], ["O", 0.9314, 0.5847, 0.1408], ["O", 0.3174, 0.7928, 0.5631], ["La", 0.3138, 0.896, 0.7464], ["La", 0.9718, 0.1092, 0.1616], ["O", 0.1264, 0.0705, 0.9937], ["O", 0.1893, 0.5283, 0.5179], ["Ga", 0.4531, 0.9175, 0.0118], ["O", 0.7727, 0.9882, 0.4675], ["La", 0.8757, 0.6211, 0.731], ["O", 0.803, 0.4686, 0.6079], ["O", 0.3263, 0.2996, 0.2722], ["O", 0.4141, 0.2616, 0.0279], ["O", 0.6735, 0.3664, 0.9655], ["O", 0.9225, 0.0593, 0.6878], ["Ga", 0.8552, 0.3172, 0.624], ["Ga", 0.924, 0.6804, 0.0115], ["La", 0.7345, 0.9195, 0.1505], ["Ga", 0.3354, 0.1164, 0.4908], ["O", 0.1653, 0.2392, 0.7967], ["Ga", 0.4664, 0.9751, 0.2955], ["La", 0.8564, 0.4067, 0.0327], ["O", 0.0109, 0.3134, 0.5993], ["O", 0.6928, 0.5922, 0.8404], ["O", 0.9684, 0.6159, 0.5516], ["La", 0.3374, 0.5913, 0.4115], ["Ga", 0.8537, 0.5472, 0.4649], ["O", 0.2058, 0.5168, 0.2656], ["La", 0.6358, 0.0942, 0.5574], ["O", 0.2573, 0.6093, 0.9796], ["O", 0.6627, 0.1477, 0.9213]]}, "structure_after_r2scan": {"lattice_angstrom": [[12.056, -0.045, 0.053], [-0.045, 11.794, 0.008], [0.053, 0.008, 11.106]], "sites_fractional": [["O", 0.5917, 0.3373, 0.2726], ["O", 0.7806, 0.1719, 0.1733], ["O", 0.3056, 0.0853, 0.6482], ["O", 0.5579, 0.1715, 0.7324], ["O", 0.9093, 0.9292, 0.2753], ["O", 0.2092, 0.2234, 0.4712], ["La", 0.0986, 0.1271, 0.6246], ["La", 0.8626, 0.1244, 0.8874], ["La", 0.0436, 0.6427, 0.2543], ["O", 0.8869, 0.9994, 0.0328], ["Ga", 0.4354, 0.8028, 0.4802], ["O", 0.4505, 0.7737, 0.0644], ["O", 0.2472, 0.8635, 0.9424], ["La", 0.1493, 0.4603, 0.7487], ["La", 0.6599, 0.7789, 0.8398], ["O", 0.458, 0.431, 0.4754], ["Ga", 0.6473, 0.2776, 0.8185], ["La", 0.2803, 0.1512, 0.1627], ["O", 0.6442, 0.9477, 0.7236], ["O", 0.1546, 0.9718, 0.19], ["Ga", 0.1067, 0.235, 0.9506], ["Ga", 0.776, 0.6638, 0.1717], ["Ga", 0.1807, 0.9244, 0.3458], ["O", 0.6472, 0.755, 0.2369], ["O", 0.455, 0.7552, 0.8176], ["O", 0.9535, 0.5708, 0.8706], ["Ga", 0.1327, 0.929, 0.0302], ["O", 0.9775, 0.2265, 0.3381], ["O", 0.3138, 0.0145, 0.3703], ["O", 0.5514, 0.3984, 0.7689], ["Ga", 0.9635, 0.8986, 0.7159], ["O", 0.479, 0.5443, 0.9852], ["O", 0.5109, 0.6711, 0.4935], ["O", 0.4145, 0.0128, 0.1429], ["La", 0.0913, 0.3757, 0.4135], ["O", 0.9341, 0.8215, 0.569], ["Ga", 0.17, 0.722, 0.9182], ["O", 0.056, 0.7852, 0.0146], ["O", 0.1775, 0.2982, 0.0787], ["Ga", 0.5803, 0.0384, 0.8383], ["O", 0.9614, 0.2759, 0.9755], ["O", 0.1489, 0.6679, 0.7682], ["O", 0.6057, 0.934, 0.9813], ["La", 0.6957, 0.7842, 0.4549], ["Ga", 0.5939, 0.4849, 0.9056], ["Ga", 0.4038, 0.6725, 0.9446], ["Ga", 0.9249, 0.9309, 0.4396], ["O", 0.5963, 0.039, 0.2649], ["O", 0.1179, 0.9077, 0.7076], ["O", 0.7107, 0.5241, 0.1413], ["La", 0.3733, 0.2428, 0.809], ["O", 0.8428, 0.6858, 0.3258], ["Ga", 0.4639, 0.3121, 0.3718], ["La", 0.1231, 0.7341, 0.5661], ["O", 0.7619, 0.2374, 0.5261], ["O", 0.1606, 0.7712, 0.3575], ["O", 0.4694, 0.1773, 0.4546], ["O", 0.0728, 0.9871, 0.4496], ["O", 0.4166, 0.812, 0.3097], ["O", 0.473, 0.5682, 0.2402], ["O", 0.8869, 0.7991, 0.8181], ["O", 0.2947, 0.4157, 0.8569], ["La", 0.3201, 0.4372, 0.0767], ["Ga", 0.5009, 0.7205, 0.209], ["O", 0.9256, 0.4541, 0.315], ["O", 0.5254, 0.9269, 0.4728], ["O", 0.691, 0.5236, 0.3972], ["O", 0.4273, 0.018, 0.8789], ["La", 0.7998, 0.2969, 0.3287], ["O", 0.7817, 0.762, 0.0348], ["Ga", 0.6084, 0.4956, 0.2603], ["La", 0.5843, 0.1947, 0.1119], ["O", 0.7065, 0.6921, 0.6358], ["La", 0.6011, 0.516, 0.5932], ["O", 0.7963, 0.306, 0.7799], ["O", 0.9187, 0.6096, 0.099], ["O", 0.3091, 0.792, 0.564], ["La", 0.3156, 0.9038, 0.7429], ["La", 0.9793, 0.0975, 0.1883], ["O", 0.1154, 0.0809, 0.9967], ["O", 0.2037, 0.5135, 0.5582], ["Ga", 0.4525, 0.9245, 0.0144], ["O", 0.7772, 0.9632, 0.4724], ["La", 0.8794, 0.6267, 0.6889], ["O", 0.8068, 0.4709, 0.5778], ["O", 0.358, 0.3082, 0.2559], ["O", 0.4083, 0.2451, 0.0131], ["O", 0.655, 0.356, 0.9752], ["O", 0.9299, 0.0488, 0.7103], ["Ga", 0.851, 0.3244, 0.6244], ["Ga", 0.9192, 0.7159, 0.9647], ["La", 0.7421, 0.9392, 0.1536], ["Ga", 0.3278, 0.1291, 0.4904], ["O", 0.1602, 0.2386, 0.7965], ["Ga", 0.4631, 0.9714, 0.3062], ["La", 0.8441, 0.445, 0.9857], ["O", 0.0036, 0.3211, 0.6122], ["O", 0.7123, 0.5722, 0.8544], ["O", 0.9851, 0.5992, 0.495], ["La", 0.3338, 0.5673, 0.4142], ["Ga", 0.8504, 0.5479, 0.4199], ["O", 0.1892, 0.5158, 0.2814], ["La", 0.6381, 0.0812, 0.5489], ["O", 0.2629, 0.6263, 0.9972], ["O", 0.6699, 0.1425, 0.9219]]}, "run_times": ["r²SCAN and HSE06 on the channel in our DFT code, 2 runs (3 to 12 atoms): 24 to 45 s each on 16 vCPUs (AMD EPYC, Intel Xeon).", "melt, quench and vibrations of the glass with PET-MAD, 6 runs (105 atoms): 1,977 to 2,139 s each on 4 vCPUs (AMD EPYC).", "r²SCAN relaxation of the glass in our DFT code, 6 runs (105 atoms): 121 to 1,697 s each on 16 vCPUs (AMD EPYC).", "levels of the glass in our DFT code, once with HSE06 and twice with dielectric-dependent PBE0, 6 runs (105 atoms): 342 to 593 s each on 16 vCPUs (AMD EPYC, Intel Xeon).", "melt and quench of the film with PET-MAD, 16 runs (137 atoms): 2,317 to 4,117 s each on 4 vCPUs (AMD EPYC).", "relaxation of the sheet on the film with PET-MAD and D3, 16 runs (173 atoms): 213 to 679 s each on 4 vCPUs (AMD EPYC, Intel Xeon).", "r²SCAN+rVV10 relaxation of the stack in our DFT code, 16 runs (173 atoms): 102 to 231 s each on 16 vCPUs (AMD EPYC, Intel Xeon)."]}